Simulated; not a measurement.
{"formula": "K5AuPoO2", "space_group": "P4/mmm", "property": "refractive index and optical absorption", "method": {"name": "r²SCAN with spin–orbit coupling, by independent particles, with the shift that would give HSE06's gap without the coupling, and without excitons, local fields or phonons", "program": "dft", "known_error": "In our tests it missed 15 measured gaps of compounds of Tl, Pb or Bi by 0.4 eV on average, mostly too low, and eight refractive indices were 4% too high."}, "notes": ["Each transition is smeared by 0.1 eV, which limits how well an onset is placed.", "The remaining notes are on the crystal's structure and ground state.", "Nearly all the compounds of Po from which the hull is built are copies of like elements' compounds, so a missing competing phase is likelier than usual.", "Without spin–orbit coupling, the gap in r²SCAN+rVV10 of a compound of Pb, Bi or Po can be far wider than the real one, as it is in PbTe and Bi₂Te₃.", "With spin–orbit coupling a gap in r²SCAN+rVV10 is usually too narrow, so it needn't be nearer the real one than the gap without."], "structure": {"cell": {"a": 5.38, "c": 9.227}, "sites": [["K", "1a", 0, 0, 0], ["K", "4i", 0, 0.5, 0.265], ["Au", "1b", 0, 0, 0.5], ["Po", "1c", 0.5, 0.5, 0], ["O", "2g", 0, 0, 0.2833]], "relaxed_in": "r²SCAN+rVV10", "starting_structure": "a guess, made by putting other elements into another crystal's structure, with its cell estimated from like compounds, by learned potentials and a fit to DFT's volumes"}, "values": {"refractive_index_at_long_wavelengths": 1.88, "electronic_permittivity": 3.54, "refractive_index_at_589_nm": 1.99, "refractive_index_at_589_nm_by_polarisation": {"across c": 1.93, "along c": 2.12}, "birefringence_at_long_wavelengths": 0.136, "birefringence_at_589_nm": 0.193, "abbe_number": null, "onset_of_direct_absorption_at_1_per_μm_eV": 2.63, "onset_above_band_gap_eV": 0.62, "onset_of_direct_absorption_at_10_per_μm_eV": 3.26, "direct_absorption_at_589_nm_per_μm": 0, "efficiency_of_an_ideal_solar_cell_0.5_μm_thick_by_direct_absorption_percent": 7.8}, "ground_state": {"method": "r²SCAN+rVV10", "program": "dft", "energy_above_hull_meV_per_atom": 0, "magnetic_order": "none"}, "notes_on_the_results": {"notes": ["Every transition is moved up by 0.93 eV, which without the coupling would make the least direct gap 2.54 eV, as in HSE06. The coupling narrows r²SCAN's least direct gap by 0.09 eV, to 1.51 eV, which the shift makes 2.44 eV. It narrows r²SCAN's band gap by 0.26 eV, and the same change turns the 2.28 eV in HSE06 into 2.01 eV.", "The polarisations' onsets lie close together: their spread, from where one reaches 1 per μm to where all do, is 0.05 eV.", "Up to 9 eV, the mean ε₂, smoothed by 0.1 eV, has peaks of 1.9 at 3.4 eV, 4.5 at 5.5 eV and 4.3 at 6.8 eV.", "The mean index rises by 0.1518 from 656 to 486 nm, for an Abbe number of 6.6, which doesn't count, since the crystal absorbs at or near those wavelengths.", "Sunlight (AM1.5G) offers 14.3 mA/cm² above the band gap of 2.01 eV, of which a film 500 nm thick on a mirror, with no reflection at its front, absorbs 5.1 by direct transitions. With only the radiative loss of a perfect absorber with that gap, a film's efficiency would be 7.8%. With so indirect a gap a real film also absorbs with a phonon's help, as silicon does, and could be far more efficient.", "Without the coupling, by the same functional and shift, absorption would reach 1 per μm at 2.91 eV, which is 0.63 eV above its band gap of 2.28 eV; the spread between polarisations would be 0.13 eV; the index at 589 nm would be 1.95; a film's efficiency would be 4.6%.", "HSE06's own gap with the coupling is 1.74 eV, where this spectrum takes 2.01."]}, "run_times": {"this_property": ["r²SCAN single point, 2 runs (9 atoms): 5 s (36 k-points) and 10 s (150 k-points) on 4 vCPUs (AMD EPYC).", "r²SCAN single point with band energies, 2 runs (9 atoms, 36 k-points): 7 s (bands at 14 k-points) and 9 s (bands at 45 k-points) on 4 vCPUs (AMD EPYC).", "HSE06 single point with band energies (9 atoms, 75 k-points, bands at 5 k-points): 15 s on 16 vCPUs (AMD EPYC).", "r²SCAN+SOC single point with band energies (9 atoms, 36 k-points, with a search for the band edges over many further k-points): 53 s on 16 vCPUs (AMD EPYC).", "r²SCAN+SOC single point with independent-particle optics (9 atoms, 108 k-points, 6,912-point k-mesh for the optics, 96 empty bands): 21 min on 32 vCPUs (Intel Xeon).", "r²SCAN single point with independent-particle optics (9 atoms, 108 k-points, 6,912-point k-mesh for the optics, 48 empty bands): 3.7 min on 16 vCPUs (Intel Xeon).", "r²SCAN single point with independent-particle optics (9 atoms, 64 k-points, 48 empty bands, k·p interpolation between the k-points): 67 s on 4 vCPUs (AMD EPYC).", "Together these used 12 vCPU-hours."]}}